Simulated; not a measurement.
{"formula": "Sc2Os5B4", "space_group": "Pbam", "property": "optical response and colour of a metal", "method": {"name": "r²SCAN", "program": "dft", "known_error": "In our tests on 21 metals, its reflectance near 633 nm missed the measured one by 4 percentage points in the median, but by 19 to 28 in copper, TiN and AuAl₂, and in an earlier test by 38 in VN."}, "notes": ["The spectrum is that of independent particles, without local fields or spin–orbit coupling. The free electrons' damping isn't calculated, but taken as 0.1 eV. The transitions between bands are smeared by 0.1 eV, and their lifetimes, which would smooth peaks and dips, are left out.", "A reflectance is a flat surface's at normal incidence, and the colour is that of its mirror reflection in daylight. They and ε are means over polarisations. The film is free-standing and has that mean ε, and the sunlight is AM1.5G. The sphere is far smaller than the wavelength, and a value for a range is a mean over photon energy.", "The lowest plasmon is taken as the first energy at which ε₁ rises through zero with an ε₂ under 2, or under 5 if that zero is sharp."], "values": {"unscreened_plasma_energy_of_free_electrons_eV": 1.62, "least_unscreened_plasma_energy_over_polarisations_eV": 1.17, "polarisation_of_plasmon_and_onset": "along b", "lowest_plasmon_eV": null, "interband_onset_eV": 0.33, "reflectance_percent": {"450 nm": 50, "550 nm": 50, "633 nm": 49, "650 nm": 49}, "permittivity_at_633_nm": {"ε1": 25, "ε2": 16}, "interband_ε2": {"0.5 eV": 3.8, "0.75 eV": 9.5, "1 eV": 11, "1.25 eV": 14, "1.5 eV": 13, "2 eV": 17, "3 eV": 24, "5 eV": 15}, "colour_CIELAB": {"L*": 76, "a*": 0, "b*": 0, "C*": 0}, "sunlight_absorbed_by_an_opaque_piece_percent": 51, "daylight_through_a_10_nm_film_percent": 19, "width_of_hyperbolic_range_eV": 0.0, "absorption_of_a_small_sphere_in_water_um2_per_um3": {"400 to 700 nm": 5.7, "700 to 1350 nm": 1.8}, "mean_interband_ε2_from_800_to_2500_nm": 11}, "structure": {"cell": {"a": 8.511, "b": 10.107, "c": 3.012}, "sites": [["Sc", "4g", 0.1559, 0.1806, 0], ["Os", "2b", 0, 0, 0.5], ["Os", "4h", 0.0959, 0.7382, 0.5], ["Os", "4h", 0.1587, 0.4521, 0.5], ["B", "4g", 0.0382, 0.5899, 0], ["B", "4g", 0.1484, 0.8984, 0]], "relaxed_in": "r²SCAN", "starting_structure": "a calculated one from the Materials Project"}, "ground_state": {"method": "r²SCAN", "program": "dft", "energy_above_hull_meV_per_atom": 11, "magnetic_order": "none"}, "notes_on_the_results": {"notes": ["The free electrons' plasma energy is 1.62 eV (1.2 along a, 1.9 along b and 1.7 along c). The plasmon is given for light polarised along b, where the crystal conducts best. That polarisation's ε₁ first rises through zero at 0.30 eV, but with an ε₂ of 13 that is too damped to count as a plasmon. That polarisation has no plasmon up to 24 eV.", "Up to 8 eV, the mean ε₂ of the transitions between bands has a local peak of 26 at 3.4 eV. For light polarised along b, the ε₂ of the transitions between bands first reaches 1 at 0.33 eV.", "At 633 nm, depending on the polarisation, it reflects 54% along a, 48% along b and 46% along c, a contrast of 8 points.", "The absorption of a small sphere of it in water has no strong, clear peak between 0.5 and 5 eV, but rises to 33 μm² per μm³ by 5 eV. The sphere's plasmon needs ε₁ near −3.5 and a small ε₂.", "From 5.05 eV to 6.57 eV, ε₁ is negative for one polarisation and positive for another, and that is the widest of several such stretches. But to count as hyperbolic it has to be larger in size than ε₂ in both, and no such range is 0.05 eV wide. Within that stretch it comes nearest at 6.12 eV, where ε is −1.2 + 11i along a, 1.5 + 11i along b and −4.4 + 13i along c."]}, "run_times": {"this_property": ["r²SCAN single point with independent-particle optics (22 atoms, 240 k-points, 120-point k-mesh for the optics, 270 bands, k·p interpolation between the k-points): 1.9 min on 4 vCPUs (AMD EPYC 9R45)."]}}